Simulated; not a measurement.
{"formula": "Fe3Ge", "space_group": "Pm-3m", "property": "Bader charges", "method": {"name": "r²SCAN, with Bader's analysis of the density", "program": "our DFT code", "known_error": "In our tests on over 100 crystals, our DFT code's and VASP's mean charges of an element differed by 0.01 e in the median, and by about 0.3 e at most, in perchlorates, where our DFT code's match a calculation with all the electrons."}, "notes": ["A Bader charge is not an oxidation state: in a salt it's usually smaller, and in an alloy it also counts how the atoms share the space.", "Our own script averages the atoms' charges, and gives any maximum of the density on a bond between two like atoms of a non-metal or metalloid to those atoms.", "Electrons between the atoms, as in an electride, count as an atom's unless the density has a maximum there.", "The remaining notes are on the crystal's structure and ground state.", "r²SCAN can give a metal moments that are too large, or that the real one lacks, and can choose the wrong order."], "caution": "The crystal's structure or ground state is in some doubt; see the notes after the results.", "structure": {"cell": {"a": 3.663}, "sites": [["Fe", "3c", 0, 0.5, 0.5], ["Ge", "1a", 0, 0, 0]], "relaxed_in": "r²SCAN", "starting_structure": "a calculated one from the Materials Project"}, "values": {"mean_charges_e": {"Fe": 0.16, "Ge": -0.49}, "mean_basin_volumes_Å3": {"Fe": 11.4, "Ge": 15.1}}, "ground_state": {"method": "r²SCAN", "program": "our DFT code", "energy_above_hull_meV_per_atom": 0, "magnetic_order": "ferromagnetic"}, "notes_on_the_results": {"notes": ["The remaining notes are on the crystal's structure and ground state.", "Only estimates put some other structures of this formula higher, so one may still be lower. They rest partly on a stored DFT result in our DFT code's r²SCAN, and partly on a structure that a learned potential relaxed, and DFT didn't."]}, "run_times": {"this_property": ["Our DFT code, r²SCAN single point with Bader charges (4 atoms, 4,394 k-points, spin-polarised): 49 s on 4 vCPUs (Intel Xeon)."]}}